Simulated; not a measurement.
{"formula": "BaNi2SnSb", "space_group": "P4/nmm", "property": "Mössbauer parameters", "of": {"nucleus": "121Sb"}, "method": {"name": "r²SCAN", "program": "dft", "known_error": "In our tests its isomer shifts missed 16 measured ones by 0.5 mm/s on average, and its quadrupole couplings missed 83 measured ones of various elements, three of them Sb's, by 10% in the median."}, "notes": ["The parameters are for atoms at rest. Velocities are for the γ ray of 37.13 keV. The coupling is eQVzz, for the ground level's tabulated quadrupole moment Q of −543 mb (Stone, IAEA, INDC(NDS)-0833, 2021).", "The isomer shift is against InSb, from the density at the nucleus by a straight line that is fitted to the measured shifts of 16 sites. In our tests that line put InSb itself at +0.47 mm/s, and not at zero. How well it ranks similar crystals hasn't been tested.", "Spin–orbit coupling is left out, which can move the gradients at and beside Sn and Sb. In our tests it moved some heavy elements' by next to nothing, and Bi's in Bi₂Se₃ by over half."], "values": {"sites": {"Sb": {"isomer_shift_mm_per_s": 1.41, "quadrupole_coupling_mm_per_s": -2.2, "Vzz_1e21_V_per_m2": 5.01, "asymmetry": 0, "Vzz_axis": "along c (towards a neighbouring Ni)"}}}, "structure": {"origin_choice": 2, "cell": {"a": 4.547, "c": 10.575}, "sites": [["Ba", "2c", 0.25, 0.25, 0.2423], ["Ni", "2a", 0.75, 0.25, 0], ["Ni", "2c", 0.25, 0.25, 0.6269], ["Sn", "2b", 0.75, 0.25, 0.5], ["Sb", "2c", 0.25, 0.25, 0.8806]], "relaxed_in": "r²SCAN", "starting_structure": "a calculated one from the Open Quantum Materials Database"}, "ground_state": {"method": "r²SCAN", "program": "dft", "energy_above_hull_meV_per_atom": 108, "magnetic_order": "none"}, "notes_on_the_results": {"notes": ["By Löwdin's projections, Sb's valence shell holds 1.55 s and 3.70 p electrons, of which the p orbital along the axis of Vzz holds 1.22 electrons, and the two across it 1.24 each on average. These counts move charge from anions to cations, so they compare only between sites with like neighbours, and to about 0.03 electron. In our tests an imbalance of under 0.2 electron followed the gradient poorly. In a few test crystals an s electron was worth about −19 mm/s of shift, and a p electron +1."]}, "run_times": {"this_property": ["r²SCAN single point with electric field gradients (10 atoms, 1,800 k-points): 20 s on 16 vCPUs (AMD EPYC).", "r²SCAN single point with electric field gradients (10 atoms, 800 k-points): 38 s on 4 vCPUs (AMD EPYC).", "r²SCAN single point (10 atoms, 384 k-points): 35 s on 4 vCPUs (AMD EPYC).", "Together these used 10 vCPU-minutes."]}}